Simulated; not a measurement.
{"material": "amorphous SiO₂/largely crystalline HfO₂ with an oxide layer of 75% Dy and 25% Sn", "family": "dipole layers between amorphous silica and largely crystalline hafnia", "design": {"dopant": "Dy", "codopant": "Sn", "share": 25}, "added_cations_1e14_per_cm2": {"Dy": 5.44, "Sn": 1.81}, "method": "Learned potentials made this structure. NEP89 quenched the two films, and PET-MAD relaxed them, and then, with every mass set to 25 u, melted the middle of the stack at 5000 K, held it at 3200 K for 4.5 ps, cooled it to 1400 K in 9 ps and then to 100 K, and relaxed it. r²SCAN in our DFT code at 500 eV (PAW, Γ point, dipole correction) then relaxed it for up to 12 steps, towards 0.12 eV/Å. Atoms tagged 0 stayed where the potentials put them, and those tagged 2 moved as one body. The undoped stacks' and crystalline oxides' values were calculated beforehand in our DFT code, with the same PAW files. A threshold shift is the vacuum step of a blank, which is the same stack with a layer of HfO₂, less this stack's. The learned potential is poor for open 4f shells, so it melted Y in place of Dy, and only the DFT relaxation tells the two apart. There Dy is trivalent, with its 4f electrons held in the core, so their levels are left out of the gap.", "check_against_measurements": "This method missed its check: for six elements, differences between mean shifts were 0.32 V off, where 0.25 was allowed and predicting no change gives 0.44. That supports a large change's direction, and not its size. The other quantities are unchecked. Measured with Dy alone, in other stacks: about −0.25 V from a 1 nm cap, of which an unknown share reached the interface (Van Elshocht et al., Journal of Vacuum Science and Technology B 27, 209, 2009). No measured shift was compared for Sn.", "limits": "There is no silicon channel, gate metal or fixed charge, and the layer was put at the interface by hand. The potentials have no explicit long-range electrostatics. PET-MAD's energies favour large dipoles more than r²SCAN's do, so it probably exaggerates differences between layers. The slab's free faces can set its gap. The melt's height is fixed by an assumed volume for each oxide, which the added thickness mostly repeats.", "note": "This is one small glass. Its step scatters from glass to glass by 0.6 to 1.2 V, depending on the layer, so only the mean of many is a prediction. A state's shares are as our DFT code divides it among the atoms, and another division would give other shares.", "caution": "Some of these results are doubtful; see the notes after them.", "zero_of_the_shifts": "The blank only adds HfO₂ to HfO₂, which should shift nothing, yet its vacuum step lies 0.26 ± 0.05 V from that of the stack with no layer, for an unknown cause. So the zero of these shifts is unsure by about that much, and those from the blank were mostly more negative than the measured ones. This layer's mean shift is negative from the blank and positive from the stack with no layer, so the calculation doesn't show which way it moves a threshold.", "threshold_shift_of_all_cells_V": {"mean": -0.245, "standard_error": 0.073, "cells": 123, "mean_from_the_stack_with_no_layer": 0.01}, "r2SCAN": {"vacuum_step_hafnia_less_silica_eV": -1.851, "slab_gap_eV": 3.647, "highest_filled_state_shares": {"O": 0.94, "Si": 0.0, "Hf": 0.05, "Sn": 0.0, "Dy": 0.01}, "lowest_empty_state_shares": {"O": 0.5, "Si": 0.0, "Hf": 0.26, "Sn": 0.23, "Dy": 0.02}, "threshold_shift_V": -0.152, "largest_force_left_eV_per_angstrom": 0.596, "dopants": {"Dy": {"effective_coordination_number": 6.03, "oxygen_bond_angstrom": 2.306, "share_of_its_oxygens_on_Si": 0.4, "share_of_its_oxygens_on_Hf": 0.67}, "Sn": {"effective_coordination_number": 4.86, "oxygen_bond_angstrom": 2.041, "share_of_its_oxygens_on_Si": 0.3, "share_of_its_oxygens_on_Hf": 0.6}}, "Si_O_Si_bridges": 42, "oxygens_on_one_Si": 12, "O_O_bonds": 0}, "structure_from_the_learned_potentials": {"cell_angstrom": [10.5, 10.5, 30.0], "elements": "O O Si O Si Si Si O O O O Si O O O O O O O Si O Si O Si O Si Si O O Si O Si O O O O O Si O O Si O Si Si O O Si O O O O Si Si O O O Si O Si O O O O O O O O Si O Si Si O Hf O O Hf O Hf O O Hf O Hf O O O O O Hf Hf O O Hf O O O O Hf O O Hf O O O O O O O Hf Hf O O O O Hf O Hf O Hf Hf O O Hf Hf Hf O O Hf O O Hf O Hf O O O O Hf O Hf O O O O O O O O O O O Sn Sn O Dy O Dy Dy Dy O O O Dy Dy O", "tags": "011100011011011010010101011011011011110001000101111110110001100010011101221111111222212112211211212112111122122121222221122211212222211122112121111111111111111111111", "positions_angstrom": [[1.367, 3.552, 9.297], [1.709, 5.284, 11.325], [6.983, 4.733, 9.739], [4.471, 4.577, 12.584], [2.68, 0.043, 7.502], [1.785, 3.06, 7.801], [7.221, 2.867, 6.186], [4.335, 9.279, 13.524], [6.237, 9.265, 11.626], [1.906, 1.447, 7.734], [7.787, 0.871, 11.259], [4.927, 8.537, 12.211], [5.672, 4.278, 8.889], [0.495, 7.171, 16.113], [5.27, 7.066, 12.839], [3.459, 10.0, 8.848], [4.946, 8.374, 16.075], [0.466, 3.497, 6.875], [2.461, 7.602, 8.827], [3.338, 1.716, 14.857], [6.526, 1.433, 5.784], [1.855, 6.993, 15.198], [8.234, 2.994, 7.538], [7.538, 9.829, 10.84], [9.153, 5.465, 6.808], [5.786, 5.524, 12.507], [9.778, 3.857, 12.757], [6.089, 9.77, 7.018], [8.834, 8.941, 11.153], [8.558, 9.52, 15.291], [8.081, 5.749, 9.126], [10.466, 9.147, 11.149], [0.402, 3.089, 11.785], [5.876, 3.805, 6.398], [3.8, 2.786, 15.983], [0.555, 7.694, 11.606], [6.408, 5.524, 11.027], [1.653, 3.706, 10.893], [10.291, 7.312, 8.121], [7.688, 7.738, 7.596], [4.943, 3.433, 7.709], [8.263, 0.621, 15.34], [8.811, 6.591, 7.929], [9.366, 3.856, 6.655], [3.839, 0.305, 6.354], [3.845, 8.409, 11.003], [5.399, 0.698, 6.751], [3.053, 2.931, 11.225], [9.854, 5.446, 12.425], [6.771, 5.242, 13.714], [1.459, 6.498, 13.708], [0.778, 6.263, 12.251], [7.397, 2.42, 11.419], [5.242, 8.067, 8.808], [7.753, 3.379, 10.177], [4.109, 2.038, 13.48], [3.756, 8.474, 9.38], [8.5, 3.417, 5.266], [6.584, 8.789, 8.186], [5.79, 2.532, 11.638], [7.925, 5.772, 16.443], [1.533, 9.385, 7.205], [3.312, 3.668, 7.499], [7.314, 9.8, 9.235], [8.407, 2.97, 12.585], [0.505, 9.265, 9.598], [5.182, 1.82, 7.941], [3.976, 9.236, 15.114], [10.182, 3.552, 14.272], [4.346, 3.006, 12.225], [1.046, 8.33, 8.384], [0.308, 10.376, 12.101], [8.441, 9.521, 23.2], [4.943, 0.457, 24.727], [4.811, 6.81, 20.841], [3.156, 9.945, 20.272], [6.791, 5.629, 19.118], [3.367, 4.44, 17.207], [8.768, 6.898, 20.459], [0.809, 6.463, 20.719], [9.84, 1.204, 20.723], [10.188, 5.389, 22.918], [1.436, 4.27, 23.204], [3.191, 0.133, 22.915], [3.189, 5.38, 22.909], [8.663, 9.638, 21.011], [10.191, 0.138, 22.907], [8.307, 4.365, 21.118], [0.87, 2.084, 18.038], [6.69, 6.856, 24.3], [1.438, 0.455, 24.728], [2.802, 8.04, 19.68], [6.68, 10.294, 20.201], [1.436, 2.897, 24.678], [4.105, 9.959, 18.532], [3.29, 5.639, 18.848], [4.935, 2.899, 24.682], [6.644, 4.377, 17.415], [3.188, 2.855, 22.722], [10.196, 9.598, 14.911], [6.649, 3.125, 20.338], [8.437, 5.709, 24.734], [9.751, 0.776, 18.834], [2.21, 1.25, 20.463], [1.969, 4.285, 20.994], [1.192, 9.594, 21.119], [10.189, 8.112, 22.721], [6.689, 8.11, 22.717], [6.73, 6.629, 20.82], [10.19, 6.859, 24.306], [4.94, 5.707, 24.723], [5.247, 1.571, 20.217], [10.191, 2.862, 22.72], [6.647, 8.271, 19.436], [3.19, 6.854, 24.297], [3.19, 8.106, 22.713], [10.191, 1.605, 24.302], [6.691, 0.138, 22.91], [6.69, 1.603, 24.305], [3.38, 2.871, 20.419], [5.114, 3.541, 18.493], [8.441, 0.456, 24.728], [1.44, 9.52, 23.199], [3.19, 1.604, 24.306], [10.312, 8.233, 20.568], [6.796, 0.382, 18.311], [8.439, 8.151, 24.673], [2.899, 6.229, 20.681], [4.939, 8.148, 24.671], [8.442, 2.897, 24.675], [4.939, 4.266, 23.203], [6.69, 5.385, 22.912], [8.44, 4.272, 23.205], [2.474, 8.539, 15.271], [5.195, 5.643, 16.762], [9.75, 5.4, 18.328], [1.442, 8.149, 24.672], [4.941, 9.52, 23.199], [0.006, 2.94, 19.839], [8.146, 1.512, 17.253], [1.442, 5.708, 24.729], [9.805, 2.56, 16.818], [6.685, 2.858, 22.724], [10.412, 8.323, 18.623], [2.772, 5.888, 15.87], [4.971, 4.117, 21.134], [6.646, 2.563, 16.469], [7.895, 1.506, 20.801], [1.363, 0.253, 17.295], [7.766, 3.1, 18.671], [4.964, 9.635, 21.135], [0.374, 9.126, 16.835], [10.06, 4.905, 20.18], [3.991, 0.319, 15.558], [4.809, 1.41, 17.632], [7.613, 8.531, 14.508], [8.441, 7.169, 18.167], [10.419, 1.096, 13.828], [6.411, 6.825, 15.096], [8.733, 9.024, 16.861], [2.888, 2.583, 18.468], [1.393, 3.928, 17.136], [4.572, 7.665, 18.324], [10.141, 4.708, 16.218], [1.797, 1.492, 14.607]]}, "structure_after_r2SCAN": {"cell_angstrom": [10.5, 10.5, 30.0], "elements": "O O Si O Si Si Si O O O O Si O O O O O O O Si O Si O Si O Si Si O O Si O Si O O O O O Si O O Si O Si Si O O Si O O O O Si Si O O O Si O Si O O O O O O O O Si O Si Si O Hf O O Hf O Hf O O Hf O Hf O O O O O Hf Hf O O Hf O O O O Hf O O Hf O O O O O O O Hf Hf O O O O Hf O Hf O Hf Hf O O Hf Hf Hf O O Hf O O Hf O Hf O O O O Hf O Hf O O O O O O O O O O O Sn Sn O Dy O Dy Dy Dy O O O Dy Dy O", "tags": "011100011011011010010101011011011011110001000101111110110001100010011101221111111222212112211211212112111122122121222221122211212222211122112121111111111111111111111", "positions_angstrom": [[1.367, 3.552, 9.297], [1.853, 5.303, 11.218], [6.99, 4.709, 9.737], [4.51, 4.46, 12.724], [2.68, 0.043, 7.502], [1.785, 3.06, 7.801], [7.221, 2.867, 6.186], [4.434, 9.226, 13.445], [6.32, 9.166, 11.597], [1.906, 1.447, 7.734], [7.83, 0.839, 11.264], [5.011, 8.436, 12.163], [5.672, 4.278, 8.889], [0.921, 6.797, 16.024], [5.34, 6.983, 12.839], [3.459, 10.0, 8.848], [5.377, 8.253, 15.882], [0.466, 3.497, 6.875], [2.461, 7.602, 8.827], [3.553, 1.563, 14.871], [6.526, 1.433, 5.784], [2.27, 6.745, 15.085], [8.234, 2.994, 7.538], [7.597, 9.801, 10.83], [9.153, 5.465, 6.808], [5.807, 5.431, 12.542], [9.985, 3.766, 12.702], [6.089, 9.77, 7.018], [8.906, 8.937, 11.139], [9.025, 9.178, 15.119], [8.081, 5.749, 9.126], [10.53, 9.135, 11.173], [0.626, 3.054, 11.744], [5.876, 3.805, 6.398], [4.325, 2.664, 15.756], [0.633, 7.677, 11.623], [6.38, 5.438, 11.041], [1.81, 3.722, 10.829], [10.291, 7.312, 8.121], [7.688, 7.738, 7.596], [4.943, 3.433, 7.709], [8.717, 0.296, 15.168], [8.811, 6.591, 7.929], [9.366, 3.856, 6.655], [3.839, 0.305, 6.354], [3.882, 8.356, 10.996], [5.399, 0.698, 6.751], [3.248, 2.985, 11.042], [10.079, 5.378, 12.487], [6.871, 5.12, 13.674], [1.81, 6.427, 13.575], [0.96, 6.241, 12.21], [7.483, 2.394, 11.437], [5.242, 8.067, 8.808], [7.733, 3.335, 10.155], [3.823, 1.851, 13.298], [3.756, 8.474, 9.38], [8.5, 3.417, 5.266], [6.584, 8.789, 8.186], [5.894, 2.473, 11.809], [8.375, 5.45, 16.346], [1.533, 9.385, 7.205], [3.312, 3.668, 7.499], [7.314, 9.8, 9.235], [8.573, 2.973, 12.509], [0.505, 9.265, 9.598], [5.182, 1.82, 7.941], [4.277, 9.076, 15.048], [10.431, 3.36, 14.181], [4.387, 2.929, 12.216], [1.046, 8.33, 8.384], [0.388, 10.344, 12.16], [8.961, 9.285, 22.996], [5.463, 0.22, 24.524], [5.232, 6.642, 20.52], [3.633, 9.662, 20.064], [7.331, 5.135, 19.146], [3.773, 4.212, 17.019], [9.113, 6.781, 20.379], [1.27, 6.149, 20.563], [10.356, 0.69, 20.352], [10.708, 5.152, 22.715], [1.956, 4.033, 23.0], [3.711, -0.103, 22.712], [3.709, 5.144, 22.706], [9.148, 9.396, 20.79], [10.711, -0.098, 22.704], [9.092, 3.963, 20.922], [1.373, 1.681, 17.554], [7.211, 6.62, 24.097], [1.959, 0.219, 24.525], [3.159, 7.761, 19.47], [7.147, 10.075, 19.944], [1.956, 2.661, 24.475], [4.664, 9.692, 18.39], [3.636, 5.259, 18.746], [5.456, 2.662, 24.478], [7.027, 4.119, 17.284], [3.708, 2.618, 22.518], [10.687, 9.346, 14.874], [7.33, 2.963, 20.224], [8.958, 5.472, 24.531], [10.104, 0.382, 18.418], [3.061, 1.006, 20.383], [2.334, 3.982, 20.794], [1.514, 9.514, 20.818], [10.709, 7.875, 22.518], [7.21, 7.874, 22.514], [7.149, 6.442, 20.669], [10.71, 6.622, 24.103], [5.46, 5.471, 24.52], [5.889, 1.416, 19.909], [10.711, 2.626, 22.517], [7.074, 7.955, 19.184], [3.711, 6.617, 24.093], [3.71, 7.87, 22.51], [10.711, 1.369, 24.098], [7.212, -0.099, 22.707], [7.211, 1.367, 24.102], [4.031, 2.642, 20.058], [5.413, 3.329, 18.239], [8.961, 0.219, 24.524], [1.96, 9.284, 22.996], [3.71, 1.367, 24.103], [10.791, 7.866, 20.412], [7.256, 0.055, 18.035], [8.959, 7.914, 24.47], [3.348, 6.004, 20.502], [5.459, 7.912, 24.468], [8.962, 2.661, 24.472], [5.459, 4.029, 23.0], [7.211, 5.148, 22.708], [8.96, 4.036, 23.002], [2.832, 8.301, 15.311], [5.684, 5.606, 16.798], [10.264, 5.037, 18.297], [1.962, 7.912, 24.469], [5.461, 9.283, 22.996], [0.677, 2.372, 19.447], [8.581, 1.245, 17.063], [1.962, 5.471, 24.526], [10.233, 2.248, 16.5], [7.205, 2.622, 22.521], [10.787, 7.934, 18.471], [3.29, 5.668, 15.649], [5.524, 3.9, 20.933], [7.048, 2.317, 16.299], [8.449, 1.225, 20.544], [1.92, -0.284, 17.376], [8.219, 2.806, 18.436], [5.468, 9.435, 20.933], [0.781, 8.76, 16.748], [10.902, 4.308, 19.991], [4.287, 0.169, 15.486], [5.315, 1.17, 17.419], [8.132, 8.26, 14.202], [8.891, 6.79, 18.108], [10.687, 1.0, 13.986], [6.89, 6.697, 15.055], [9.098, 8.546, 16.639], [3.322, 2.203, 18.178], [1.839, 3.69, 16.94], [5.026, 7.44, 18.154], [10.534, 4.481, 16.124], [1.978, 1.39, 15.206]]}, "notes_on_the_results": {"known_limit": "Where our DFT code holds a lanthanide's 4f shell in the core, it uses pslibrary's PAW files with an added f projector. That projector was set by agreement with VASP, so a repeat in VASP isn't wholly independent. "}, "run_times": ["melt and quench of 2 cells with the learned potential PET-MAD, 64 runs (165 atoms): 2,145 to 5,283 s each on 4 vCPUs (AMD EPYC, Intel Xeon).", "r²SCAN relaxation in our DFT code, 126 runs (165 atoms): 118 to 1,327 s each on 16 vCPUs (AMD EPYC, Intel Xeon).", "HSE06 single point in our DFT code, 4 runs (165 atoms): 868 to 1,175 s each on 16 vCPUs (AMD EPYC, Intel Xeon)."]}